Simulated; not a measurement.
{"formula": "Ba3Y2O6", "space_group": "I4/mmm", "property": "effective masses", "method": {"name": "r²SCAN without spin–orbit coupling or phonons, as the bare bands' conductivity masses, averaged over each edge's carriers at 300 K", "program": "The DFT code and BoltzTraP2 26.3.1", "known_error": "In our tests against HSE06 with spin–orbit coupling, r²SCAN's mean masses were 8% off for the electrons of 12 semiconductors and 13% off for the holes of nine, which were mostly too light."}, "notes": ["A carrier's mass is the harmonic mean over directions.", "The distance to the next band is the least at one k-point, among the states within 0.1 eV of the edge.", "Values are capped at 50 mₑ. A heavier mass is only rough, and the interpolation's noise can make it far too light.", "Coordinates of k are in the reciprocal axes of the conventional cell.", "The remaining notes are on the crystal's structure and ground state.", "The gap in r²SCAN is typically 20 to 30% too narrow, by our tests."], "caution": "The crystal's structure or ground state is in some doubt; see the notes after the results.", "values": {"electron_mass_mₑ": 1.3, "electron_masses_by_direction_mₑ": {"in the ab plane": 0.88, "along c": "over 50"}, "electron_density_of_states_mass_mₑ": 2.3, "effective_density_of_conduction_states_at_300_K_per_cm3": 8.7e+19, "conduction_bottom_at": "zone-boundary point k = (0.5, 0.5, 0)", "distance_to_the_next_conduction_band_eV": 1.93, "hole_mass_mₑ": 1.7, "hole_masses_by_direction_mₑ": {"in the ab plane": 1.1, "along c": "over 50"}, "hole_density_of_states_mass_mₑ": 2.7, "effective_density_of_valence_states_at_300_K_per_cm3": 1.1e+20, "valence_top_at": "zone-boundary point k = (0.5, 0.5, 0)", "distance_to_the_next_valence_band_eV": 0.04}, "structure": {"cell": {"a": 4.374, "c": 21.475}, "sites": [["Ba", "2a", 0, 0, 0], ["Ba", "4e", 0, 0, 0.1828], ["Y", "4e", 0, 0, 0.3987], ["O", "4e", 0, 0, 0.3001], ["O", "8g", 0, 0.5, 0.0826]], "relaxed_in": "r²SCAN", "starting_structure": "a calculated one from the Materials Project"}, "ground_state": {"method": "r²SCAN", "program": "dft", "energy_above_hull_meV_per_atom": 48, "magnetic_order": "none"}, "notes_on_the_results": {"notes": ["Electrons, whose edge lies at the zone-boundary point k = (0.5, 0.5, 0): 0.88 mₑ in the ab plane and 19000 along c, with a harmonic mean of 1.31. Their density-of-states mass, with all bands and valleys, is 2.30 mₑ. At the edge's own wavevector, the next band lies 2.02 eV higher. Among the states within 0.1 eV of the edge, that vertical distance falls to about 1.93 eV.", "Holes, whose edge lies at the zone-boundary point k = (0.5, 0.5, 0): 1.14 mₑ in the ab plane and over 6300 along c, with a harmonic mean of 1.71. Their density-of-states mass, with all bands and valleys, is 2.72 mₑ. At the edge's own wavevector, the next band lies 0.11 eV lower. Among the states within 0.1 eV of the edge, that vertical distance falls to about 0.04 eV.", "The remaining notes are on the crystal's structure and ground state.", "Learned potentials relaxed some other structures of this formula and put them higher, and DFT didn't calculate them, so one may still be lower."]}, "run_times": {"this_property": ["r²SCAN single point with band energies, 2 runs (11 atoms, 64 k-points): 5 s (bands at 2 k-points) and 10 s (bands at 35 k-points) on 4 vCPUs (AMD EPYC).", "r²SCAN single point with band energies, 4 runs (11 atoms, 64 k-points): from 5 s (bands at 119 k-points) to 51 s (bands at 320 k-points) on 16 vCPUs (AMD EPYC), summing to 82 s.", "BoltzTraP2, band interpolation and Boltzmann transport (11 atoms, 5 bands, 265 irreducible k-points): 4 s on 4 vCPUs (AMD EPYC).", "Together these used 23 vCPU-minutes."]}}